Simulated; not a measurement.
{"series": "A free film of polar orthorhombic (Pca2₁) ZrO2 with (001) faces, 6 layers of cations thick, in a 1×2 cell, at its crystal's own lattice, with n × (OH⁻ added on the polarisation's positive face and H⁺ added on its negative one) in the cell", "what_changes": "the number n", "about": "These values are gathered from the members' own records, and the series may have further members that aren't given here. A pair of members is compared in the methods that have both. The methods disagree on it if two put it in opposite orders, each by more than any stated margin, and it's otherwise too close to tell if one is within that margin. Signs are counted likewise. A percentage is null where the mean size is within the margin. Agreement between methods doesn't show that they're right.", "quantities": [{"quantity": "the film's energy over the compound's usual crystal, against free H2O at 0 K, in meV per cation", "methods_and_checks": ["Single points, in VASP unless another code is named, on r²SCAN+rVV10 structures that the learned potential PET-MAD searched, at 0 K with static nuclei. One-shot HSE06 is HSE06's energy and levels on r²SCAN+rVV10's orbitals, without self-consistency. It hasn't been checked against measurements. A search with twice the effort, from another seed, found a lower form, by over 0.02 J/m², in 3 of 34 films with an ending or moved ions that keep their phase. The largest gain was 0.09 J/m², or 8% of their mean surface energy. The records give the forms so found, but a film with no such start may have missed as much."], "members": [{"member": "n = 1", "note": "Its faces have over 11 μC/cm² of uncancelled charge.", "r²SCAN+rVV10": 501.9, "r²SCAN": 451.8, "PBEsol": 428.8, "LDA": 473.8, "one-shot HSE06": 434.1, "HSE06": 433.5}, {"member": "n = 2", "r²SCAN+rVV10": 403.5, "r²SCAN": 366.4, "PBEsol": 352.3, "LDA": 375.5, "one-shot HSE06": 363.9, "HSE06": 364.0}, {"member": "n = 3", "note": "Its faces have over 11 μC/cm² of uncancelled charge. It seems to have split into two opposed polar domains, so no shift is given.", "r²SCAN+rVV10": 298.9, "r²SCAN": 264.4, "PBEsol": 252.6, "LDA": 262.1, "one-shot HSE06": 264.7, "HSE06": 264.7}], "agreement": {"margin": 3.0, "all methods": {"on_each_member's_sign": {"agree": 3, "disagree": 0}, "on_each_pair's_order": {"agree": 3, "disagree": 0}}, "r²SCAN against r²SCAN+rVV10": {"on_each_member's_sign": {"agree": 3, "disagree": 0}, "on_each_pair's_order": {"agree": 3, "disagree": 0}, "mean_difference": -40.6, "mean_absolute_difference_as_percent_of_the_mean_size": 10.1, "mean_absolute_difference_in_changes_between_members_as_percent_of_their_mean_size": 7.7}, "PBEsol against r²SCAN+rVV10": {"on_each_member's_sign": {"agree": 3, "disagree": 0}, "on_each_pair's_order": {"agree": 3, "disagree": 0}, "mean_difference": -56.9, "mean_absolute_difference_as_percent_of_the_mean_size": 14.2, "mean_absolute_difference_in_changes_between_members_as_percent_of_their_mean_size": 13.2}, "LDA against r²SCAN+rVV10": {"on_each_member's_sign": {"agree": 3, "disagree": 0}, "on_each_pair's_order": {"agree": 3, "disagree": 0}, "mean_difference": -31.0, "mean_absolute_difference_as_percent_of_the_mean_size": 7.7, "mean_absolute_difference_in_changes_between_members_as_percent_of_their_mean_size": 4.3}, "one-shot HSE06 against r²SCAN+rVV10": {"on_each_member's_sign": {"agree": 3, "disagree": 0}, "on_each_pair's_order": {"agree": 3, "disagree": 0}, "mean_difference": -47.2, "mean_absolute_difference_as_percent_of_the_mean_size": 11.8, "mean_absolute_difference_in_changes_between_members_as_percent_of_their_mean_size": 16.6}, "HSE06 against r²SCAN+rVV10": {"on_each_member's_sign": {"agree": 3, "disagree": 0}, "on_each_pair's_order": {"agree": 3, "disagree": 0}, "mean_difference": -47.4, "mean_absolute_difference_as_percent_of_the_mean_size": 11.8, "mean_absolute_difference_in_changes_between_members_as_percent_of_their_mean_size": 16.8}}}, {"quantity": "the film's gap, in eV", "methods_and_checks": ["Single points, in VASP unless another code is named, on r²SCAN+rVV10 structures that the learned potential PET-MAD searched, at 0 K with static nuclei. One-shot HSE06 is HSE06's energy and levels on r²SCAN+rVV10's orbitals, without self-consistency. The crystals' ionisation energies in HSE06, one-shot or self-consistent, against 9 from photoemission on oxides and GaN: 7% off on average (our mark is 10%), and 3 are too large in size; the changes between them are 71% off (mark 50%), and 24 of 27 go the right way. This missed our marks. A search with twice the effort, from another seed, found a lower form, by over 0.02 J/m², in 3 of 34 films with an ending or moved ions that keep their phase. The largest gain was 0.09 J/m², or 8% of their mean surface energy. The records give the forms so found, but a film with no such start may have missed as much. With hydrogen on the faces, the levels depend on which of several nearly tied arrangements is lowest. In 33 of our first 94 watered films with several forms, those within 0.1 eV of each other differed by over 0.5 eV in the vacuum's step, and by up to 1.9 eV, or 30% of an ionisation energy. One-shot gaps are wider than self-consistent ones by 10% in TiO2, 32% in CeO2, and within 5% of them in our other compounds that had both."], "members": [{"member": "n = 1", "note": "Its faces have over 11 μC/cm² of uncancelled charge.", "r²SCAN+rVV10": 3.98, "one-shot HSE06": 5.19, "HSE06": 5.05}, {"member": "n = 2", "r²SCAN+rVV10": 4.14, "one-shot HSE06": 5.34, "HSE06": 5.17}, {"member": "n = 3", "note": "Its faces have over 11 μC/cm² of uncancelled charge. It seems to have split into two opposed polar domains, so no shift is given.", "r²SCAN+rVV10": 4.32, "one-shot HSE06": 5.54, "HSE06": 5.45}], "agreement": {"margin": 0.05, "all methods": {"on_each_member's_sign": {"agree": 3, "disagree": 0}, "on_each_pair's_order": {"agree": 3, "disagree": 0}}, "one-shot HSE06 against r²SCAN+rVV10": {"on_each_member's_sign": {"agree": 3, "disagree": 0}, "on_each_pair's_order": {"agree": 3, "disagree": 0}, "mean_difference": 1.21, "mean_absolute_difference_as_percent_of_the_mean_size": 29.2, "mean_absolute_difference_in_changes_between_members_as_percent_of_their_mean_size": 5.9}, "HSE06 against r²SCAN+rVV10": {"on_each_member's_sign": {"agree": 3, "disagree": 0}, "on_each_pair's_order": {"agree": 3, "disagree": 0}, "mean_difference": 1.08, "mean_absolute_difference_as_percent_of_the_mean_size": 26.0, "mean_absolute_difference_in_changes_between_members_as_percent_of_their_mean_size": 29.4}}}, {"quantity": "the vacuum's level beside the polarisation's negative face, over that beside its positive one, in eV", "methods_and_checks": ["Single points, in VASP unless another code is named, on r²SCAN+rVV10 structures that the learned potential PET-MAD searched, at 0 K with static nuclei. One-shot HSE06 is HSE06's energy and levels on r²SCAN+rVV10's orbitals, without self-consistency. It hasn't been checked against measurements. A search with twice the effort, from another seed, found a lower form, by over 0.02 J/m², in 3 of 34 films with an ending or moved ions that keep their phase. The largest gain was 0.09 J/m², or 8% of their mean surface energy. The records give the forms so found, but a film with no such start may have missed as much. With hydrogen on the faces, the levels depend on which of several nearly tied arrangements is lowest. In 33 of our first 94 watered films with several forms, those within 0.1 eV of each other differed by over 0.5 eV in the vacuum's step, and by up to 1.9 eV, or 30% of an ionisation energy."], "members": [{"member": "n = 1", "note": "Its faces have over 11 μC/cm² of uncancelled charge.", "r²SCAN+rVV10": -1.21, "r²SCAN": -1.21, "PBEsol": -1.15, "LDA": -1.17}, {"member": "n = 2", "r²SCAN+rVV10": -0.9, "r²SCAN": -0.9, "PBEsol": -0.88, "LDA": -0.91}, {"member": "n = 3", "note": "Its faces have over 11 μC/cm² of uncancelled charge. It seems to have split into two opposed polar domains, so no shift is given.", "r²SCAN+rVV10": -0.45, "r²SCAN": -0.45, "PBEsol": -0.45, "LDA": -0.47}], "agreement": {"margin": 0.05, "all methods": {"on_each_member's_sign": {"agree": 3, "disagree": 0}, "on_each_pair's_order": {"agree": 3, "disagree": 0}}, "r²SCAN against r²SCAN+rVV10": {"on_each_member's_sign": {"agree": 3, "disagree": 0}, "on_each_pair's_order": {"agree": 3, "disagree": 0}, "mean_difference": 0.0, "mean_absolute_difference_as_percent_of_the_mean_size": 0.0, "mean_absolute_difference_in_changes_between_members_as_percent_of_their_mean_size": 0.0}, "PBEsol against r²SCAN+rVV10": {"on_each_member's_sign": {"agree": 3, "disagree": 0}, "on_each_pair's_order": {"agree": 3, "disagree": 0}, "mean_difference": 0.0267, "mean_absolute_difference_as_percent_of_the_mean_size": 3.1, "mean_absolute_difference_in_changes_between_members_as_percent_of_their_mean_size": 7.9}, "LDA against r²SCAN+rVV10": {"on_each_member's_sign": {"agree": 3, "disagree": 0}, "on_each_pair's_order": {"agree": 3, "disagree": 0}, "mean_difference": 0.00333, "mean_absolute_difference_as_percent_of_the_mean_size": 2.7, "mean_absolute_difference_in_changes_between_members_as_percent_of_their_mean_size": 7.9}}}, {"quantity": "the polar shift in the film's middle, as a percentage of the crystal's", "methods_and_checks": ["Single points, in VASP unless another code is named, on r²SCAN+rVV10 structures that the learned potential PET-MAD searched, at 0 K with static nuclei. One-shot HSE06 is HSE06's energy and levels on r²SCAN+rVV10's orbitals, without self-consistency. It hasn't been checked against measurements. A search with twice the effort, from another seed, found a lower form, by over 0.02 J/m², in 3 of 34 films with an ending or moved ions that keep their phase. The largest gain was 0.09 J/m², or 8% of their mean surface energy. The records give the forms so found, but a film with no such start may have missed as much. With hydrogen on the faces, the levels depend on which of several nearly tied arrangements is lowest. In 33 of our first 94 watered films with several forms, those within 0.1 eV of each other differed by over 0.5 eV in the vacuum's step, and by up to 1.9 eV, or 30% of an ionisation energy."], "members": [{"member": "n = 1", "note": "Its faces have over 11 μC/cm² of uncancelled charge.", "r²SCAN+rVV10": 60.0}, {"member": "n = 2", "r²SCAN+rVV10": 109.0}, {"member": "n = 3", "note": "Its faces have over 11 μC/cm² of uncancelled charge. It seems to have split into two opposed polar domains, so no shift is given."}]}]}